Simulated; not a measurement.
{"formula": "LaGaO3", "space_group": "Imma", "property": "Bader charges", "method": {"name": "r²SCAN, with Bader's analysis of the density", "program": "our DFT code", "known_error": "In our tests on over 100 crystals, our DFT code's and VASP's mean charges of an element differed by 0.01 e in the median, and by about 0.3 e at most, in perchlorates, where our DFT code's match a calculation with all the electrons."}, "notes": ["A Bader charge is not an oxidation state: in a salt it's usually smaller, and in an alloy it also counts how the atoms share the space.", "Our own script averages the atoms' charges, and gives any maximum of the density on a bond between two like atoms of a non-metal or metalloid to those atoms.", "The remaining notes are on the crystal's structure and ground state.", "A measured crystal that otherwise matches it is reported with a distortion to a lower symmetry, which the calculated one lacks.", "The gap in r²SCAN is typically 20 to 30% too narrow, by our tests."], "structure": {"cell": {"a": 5.487, "b": 7.759, "c": 5.539}, "sites": [["La", "4e", 0, 0.25, 0.4943], ["Ga", "4a", 0, 0, 0], ["O", "4e", 0, 0.25, 0.9273], ["O", "8g", 0.25, 0.0394, 0.25]], "relaxed_in": "r²SCAN", "starting_structure": "a calculated one from the Materials Project"}, "values": {"mean_charges_e": {"La": 2.16, "Ga": 2.0, "O": -1.39}, "mean_basin_volumes_Å3": {"La": 17.3, "Ga": 6.6, "O": 11.7}}, "ground_state": {"method": "r²SCAN", "program": "our DFT code", "energy_above_hull_meV_per_atom": 0, "magnetic_order": "none"}, "run_times": {"this_property": ["Our DFT code, r²SCAN single point with Bader charges (10 atoms, 7×7×7 k-mesh): 12 s on 4 vCPUs (AMD EPYC)."]}}